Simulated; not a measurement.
{"film": "amorphous InGaZnO₄ of low density (5.24 g/cm³)", "defect": "one H in an oxygen vacancy", "method": "Plane-wave PAW DFT in VASP 6.6.1, with the potentials In_d, Ga_d_GW, Zn, O and H, at 450 eV, in a periodic amorphous cell of about 72 metal atoms, made self-consistent at the one k-point (¼, ¼, ¼). Each run begins with a rough one in PBEsol, which in a charged cell gives a BRMIX warning, as it starts from neutral atoms. Every run is a single point at a structure that r²SCAN relaxed in our DFT code, in a cell that a learned potential had quenched. A defect's structure is a minimum from a search about one site. It needn't be the lowest there, nor its charge the stable one. The cell has one defect for about 100 O, and a uniform background cancels any charge. Its O are matched to the perfect film's by the least movement, which also names any vacant site, and a distance from the defect is from the nearest of that site and its H. r²SCAN and LAK are meta-GGAs, and HSE06 is a screened hybrid. A shift is a core electron's binding energy, as XPS sees it, less its element's mean in the perfect cell. An initial-state shift has no hole, and is that of the depth of r²SCAN's 1s level, for the metals too. A shift with the hole comes from the cost in total energy of taking an electron from one atom's O 1s, In 3d, Ga 2p or Zn 2p shell and out of the cell, while the valence electrons relax, without spin, and the atoms and the other core electrons are held. That cost less the 1s level's depth is set against its mean over eight O, or two atoms of that metal, drawn at random from the perfect cell, and the difference is added to the initial-state shift. A defect's cell is aligned with the perfect one on the levels of the half of the atoms that lie furthest from the defect. The atoms described are any hydroxyl's O, the nearest metal to any H on metal and, where electrons are trapped, the nearby metal or pair of metals whose spheres gain most s electrons in r²SCAN. Beside an H, those must also match the metals that hold the electrons in our DFT code. If that leaves no O or no metal, the most changed one is added, which is that within 4 Å whose 1s level the defect moves most, up or down. In, Ga and Zn count as bonded to O within 2.65, 2.35 and 2.5 Å, and to H within 2.45, 2.2 and 2.25, and H to O within 1.3.", "film's_making": "The film is modelled by 8 cubic, periodic and stoichiometric cells of 168 atoms, with no surface and no hydrogen of their own. A learned potential cooled each from a melt, at 10 K/ps from 1,900 to 700 K, in a swollen box that it then released, which left it less dense, with wider voids. r²SCAN relaxed the cells to zero pressure, though a cube keeps a shear stress of about 1 GPa, and aged them: it put a vacancy (neutral, and +2) or a proton at each O, or a hydride beside each metal atom, relaxed, undid that and relaxed again, and kept any form that was over 0.04 eV lower with no O–O or metal–metal bond. A wider search can still find lower ones. A sputtered or ALD film isn't made so, and its structure may differ.", "known_errors": "An initial-state shift can have the wrong sign beside a defect: in our first 450 or so defects, r²SCAN's hole added 0.4 to 1.0 eV at a hydroxyl, and took 0.3 to 1.0 eV from a metal with trapped electrons, 0.2 ± 0.1 from a hydride's metal and 0.1 ± 0.2 from an O beside a vacancy. Beside a charged defect that was alone, with no free carriers, the shifts would be roughly 0.2 eV higher for each positive charge and lower for each negative one, which can be 100% of them, and that isn't added. The few drawn atoms leave the zero of the shifts with a hole unsure by about 0.04 eV, or 8% of a shift of 0.5 eV. In five defects' cells, a cutoff of 600 eV or four k-points moved r²SCAN's shifts by at most 0.01 eV, or 2% of their mean size. Between gases, such shifts were within about 5% of those of PySCF with all electrons, though each metal had only two or three gases. No larger cell was tried, and no second code has repeated a film.", "lab_check": "Against hydroxyls' measured O 1s shifts in eight crystalline hydroxides and oxyhydroxides, r²SCAN's were 14% (0.16 eV) off on average, mostly too small, which passes our bar of 25%. LAK's and HSE06's were 12% off. In amorphous InGaZnO₄, ZnGa₂O₄ and ZnAl₂O₄, seven separations of O 1s from a metal's line, less the same in that metal's own oxide, were 92% (0.23 eV) off in r²SCAN, which misses that bar, though the sources themselves scatter by 0.1 to 0.3 eV. The shifts of metal–metal bonds in GaSe and InSe had the right sign and were 33% too small, but are too few for a test. No shift at a vacancy or a hydride was checked.", "series": "XPS shifts: single H atoms in oxygen vacancies in amorphous InGaZnO₄ of low density (5.24 g/cm³)", "cell": {"name": "cell 3, site 140", "atoms_with_no_defect": "In24 Ga24 Zn24 O96", "side_Å": 13.47, "film's_density_g/cm³": 5.24}, "charge": "−1", "hydrogen_is": "H on metal", "metals_about_the_vacant_site_in_the_perfect_film": "Ga2Zn", "atoms_within_4_Å_of_the_defect_or_described_below,_by_their_numbers_in_this_cell,_xyz_in_Å": "the vacant site: 0.32 -0.54 0.09; H 167: 0.00 0.00 0.00; Ga 34: -0.76 0.14 1.38; Zn 70: 2.00 0.51 -0.19; O 158: 2.47 -0.75 1.18; Ga 46: 2.05 -2.54 0.92; O 133: -1.33 -1.44 2.14; O 117: 0.49 0.90 2.66; O 140: -2.16 1.33 1.48; O 105: 2.45 -0.12 -1.94; O 159: 1.89 -2.94 -0.80; Zn 49: 1.72 -1.78 -2.36; O 93: 2.03 2.32 0.24; O 144: 1.10 -3.19 2.34; Zn 51: 2.22 -0.07 3.12; Zn 57: 1.30 2.76 1.95; In 14: 2.17 1.68 -2.94; In 21: 1.28 4.18 -3.85", "about_this_form": ["A wider search in r²SCAN has since found a lower form at this site and charge.", "In r²SCAN this form's highest filled level lies over the conduction edge or within 0.3 eV of it, so in a larger cell the band may take its electrons.", "Its H is bonded as at charge +1, and metals nearby trap the two further electrons. Except in Ga-rich films with no In, such forms nearly always lie over their site's form at +1 in HSE06, even with the Fermi level at the conduction edge."], "atoms": [{"line": "O 1s of atom 159", "is": "the most changed O within 4 Å", "neighbours_(and_how_many_O_each_metal_has)": "Ga at 1.77 Å (4 O), Zn at 1.96 Å (4 O), Zn at 1.99 Å (4 O)", "from_the_defect_Å": 3.01, "in_the_perfect_film": "Ga at 1.80 Å (4 O), Zn at 1.92 Å (4 O), Zn at 1.95 Å (4 O)", "moved_from_there_Å": 0.17, "initial-state_shift_in_r²SCAN_eV": -0.04, "of_which_the_change_from_the_perfect_film_eV": 0.2, "shift_with_the_hole_eV": {"r²SCAN": -0.04, "LAK": -0.06, "HSE06": -0.04}}, {"line": "Ga 2p of atom 34", "is": "the nearest metal to an H on metal", "neighbours": "O at 1.84, 1.85 and 1.94 Å; H at 1.58 Å; nearest metal Ga at 3.02 Å", "from_the_defect_Å": 1.58, "in_the_perfect_film": "O at 1.82, 1.82, 1.85 and 1.95 Å; nearest metal Ga at 3.03 Å", "moved_from_there_Å": 0.1, "initial-state_shift_in_r²SCAN_eV": 0.35, "of_which_the_change_from_the_perfect_film_eV": 0.29, "shift_with_the_hole_eV": {"r²SCAN": 0.25, "LAK": 0.24, "HSE06": 0.25}}, {"line": "In 3d of atom 14", "is": "a metal with a share of the trapped electrons", "neighbours": "O at 2.07, 2.22 and 2.26 Å; nearest metal In at 2.81 Å", "from_the_defect_Å": 4.02, "in_the_perfect_film": "O at 2.05, 2.11, 2.12, 2.16 and 2.28 Å; nearest metal Ga at 3.16 Å", "moved_from_there_Å": 1.08, "s_electrons_gained_in_r²SCAN": 0.24, "initial-state_shift_in_r²SCAN_eV": 0.14, "of_which_the_change_from_the_perfect_film_eV": -0.21, "shift_with_the_hole_eV": {"r²SCAN": -0.54, "LAK": -0.54, "HSE06": -0.58}}, {"line": "In 3d of atom 21", "is": "a metal with a share of the trapped electrons", "neighbours": "O at 2.05, 2.10, 2.15 and 2.22 Å; nearest metal In at 2.81 Å", "from_the_defect_Å": 5.82, "in_the_perfect_film": "O at 2.05, 2.09, 2.10, 2.18 and 2.35 Å; nearest metal In at 3.24 Å", "moved_from_there_Å": 0.31, "s_electrons_gained_in_r²SCAN": 0.05, "initial-state_shift_in_r²SCAN_eV": -0.32, "of_which_the_change_from_the_perfect_film_eV": -0.29, "shift_with_the_hole_eV": {"r²SCAN": -0.74, "LAK": -0.79, "HSE06": -0.8}}], "other_atoms_within_4_Å": {"columns": "the atom (and its neighbours), its distance from the defect in Å, its initial-state shift in r²SCAN, and the change in that from the perfect film, in eV", "rows": ["Zn 70 (3 O and 1 H, was 4 O) 2.00 0.30 0.43", "O 158 (InGaZn2) 2.42 0.19 0.08", "Ga 46 (4 O) 2.77 0.28 0.26", "O 133 (InGa2) 2.79 0.03 0.05", "O 117 (Ga2Zn2) 2.85 0.70 -0.04", "O 140 (Ga2Zn) 2.94 -0.06 -0.05", "O 105 (InZn2) 2.97 -0.02 0.01", "Zn 49 (4 O) 3.09 0.20 0.02", "O 93 (InZn2) 3.09 -0.71 -0.11", "O 144 (InGa2) 3.56 0.38 -0.10", "Zn 51 (4 O) 3.60 0.08 0.12", "Zn 57 (4 O) 3.62 -0.87 0.00"]}, "initial-state_shifts_in_r²SCAN_of_the_cell's_95_O": {"mean_change_from_the_perfect_film_of_the_8_within_4_Å_eV": 0.0, "greatest_eV": {"here": 0.8, "at_the_same_sites_in_the_perfect_film": 1.15}, "number_over_+0.8_eV": {"here": 1, "at_the_same_sites_in_the_perfect_film": 4}}, "rough_addition_to_the_shifts_beside_the_defect_if_it_were_alone,_with_no_background_or_free_carriers,_as_a_point_charge_in_the_film's_calculated_static_permittivity_eV": -0.26, "mean_seconds_for_one_hole_on_16_vCPUs,_with_the_last_two_starting_from_r²SCAN's_orbitals": {"the start in PBEsol": 278, "r²SCAN": 448, "LAK": 528, "HSE06": 2366}, "run_times": ["r²SCAN ground state, with core levels and field gradients, in VASP, 2 runs (168 atoms): 665 to 925 s each on 16 vCPUs (AMD EPYC, Intel Xeon).", "single points with a core hole in r²SCAN, then LAK, then HSE06, in VASP, 4 runs (168 atoms): 2,897 to 4,132 s each on 16 vCPUs (AMD EPYC, Intel Xeon).", "LAK ground state, with core levels and field gradients, in VASP (168 atoms): 856 s on 16 vCPUs (AMD EPYC).", "HSE06 ground state, with core levels and field gradients, in VASP (168 atoms): 4,460 s on 16 vCPUs (AMD EPYC)."]}